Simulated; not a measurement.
{"formula": "WMnCoIr", "space_group": "Pmmm", "property": "Bader charges", "method": {"name": "r²SCAN, with Bader's analysis of the density", "program": "our DFT code", "known_error": "In our tests on over 100 crystals, our DFT code's and VASP's mean charges of an element differed by 0.01 e in the median, and by about 0.3 e at most, in perchlorates, where our DFT code's match a calculation with all the electrons."}, "notes": ["A Bader charge is not an oxidation state: in a salt it's usually smaller, and in an alloy it also counts how the atoms share the space.", "Our own script averages the atoms' charges, and gives any maximum of the density on a bond between two like atoms of a non-metal or metalloid to those atoms.", "Electrons between the atoms, as in an electride, count as an atom's unless the density has a maximum there.", "The values leave out spin–orbit coupling.", "The remaining notes are on the crystal's structure and ground state.", "r²SCAN puts the magnetic metals Cr, Fe and Co too low in energy beside many of their compounds, so one that has been made can seem unstable, most of all where that element is among its competing phases.", "r²SCAN can give a metal moments that are too large, or that the real one lacks, and can choose the wrong order."], "structure": {"cell": {"a": 3.663, "b": 3.786, "c": 3.789}, "sites": [["W", "1a", 0, 0, 0], ["Mn", "1f", 0.5, 0.5, 0], ["Co", "1d", 0.5, 0, 0.5], ["Ir", "1g", 0, 0.5, 0.5]], "relaxed_in": "r²SCAN", "starting_structure": "a calculated one from the Alexandria database"}, "values": {"mean_charges_e": {"W": 0.7, "Mn": 0.52, "Co": -0.05, "Ir": -1.17}, "mean_basin_volumes_Å3": {"W": 13.9, "Mn": 10.0, "Co": 10.9, "Ir": 17.7}}, "ground_state": {"method": "r²SCAN", "program": "our DFT code", "energy_above_hull_meV_per_atom": 151, "magnetic_order": "ferrimagnetic"}, "run_times": {"this_property": ["Our DFT code, r²SCAN single point with Bader charges (4 atoms, 4,056 k-points, spin-polarised): 49 s on 16 vCPUs (AMD EPYC)."]}}